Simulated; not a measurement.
{"film": "amorphous Ga–Zn oxide (Ga:Zn = 1:5)", "defect": "an oxygen vacancy", "method": "Plane-wave PAW DFT in VASP 6.6.1, with the potentials In_d, Ga_d_GW, Zn, O and H, at 450 eV, in a periodic amorphous cell of about 72 metal atoms, made self-consistent at the one k-point (¼, ¼, ¼). Each run begins with a rough one in PBEsol, which in a charged cell gives a BRMIX warning, as it starts from neutral atoms. Every run is a single point at a structure that r²SCAN relaxed in our DFT code, in a cell that a learned potential had quenched. A defect's structure is a minimum from a search about one site. It needn't be the lowest there, nor its charge the stable one. The cell has one defect for about 100 O, and a uniform background cancels any charge. Its O are matched to the perfect film's by the least movement, which also names any vacant site, and a distance from the defect is from the nearest of that site and its H. r²SCAN and LAK are meta-GGAs, and HSE06 is a screened hybrid. A shift is a core electron's binding energy, as XPS sees it, less its element's mean in the perfect cell. An initial-state shift has no hole, and is that of the depth of r²SCAN's 1s level, for the metals too. A shift with the hole comes from the cost in total energy of taking an electron from one atom's O 1s, In 3d, Ga 2p or Zn 2p shell and out of the cell, while the valence electrons relax, without spin, and the atoms and the other core electrons are held. That cost less the 1s level's depth is set against its mean over eight O, or two atoms of that metal, drawn at random from the perfect cell, and the difference is added to the initial-state shift. A defect's cell is aligned with the perfect one on the levels of the half of the atoms that lie furthest from the defect. The atoms described are any hydroxyl's O, the nearest metal to any H on metal and, where electrons are trapped, the nearby metal or pair of metals whose spheres gain most s electrons in r²SCAN. Beside an H, those must also match the metals that hold the electrons in our DFT code. If that leaves no O or no metal, the most changed one is added, which is that within 4 Å whose 1s level the defect moves most, up or down. In, Ga and Zn count as bonded to O within 2.65, 2.35 and 2.5 Å, and to H within 2.45, 2.2 and 2.25, and H to O within 1.3.", "film's_making": "The film is modelled by 7 cubic, periodic and stoichiometric cells of 150 atoms, with no surface and no hydrogen of their own. A learned potential cooled each from a melt, at 30 K/ps from 1,900 to 700 K, at no pressure. Most compositions were cooled more slowly, but those like this one then tend to crystallise. 1 more of this film's cells was dropped for beginning to crystallise. r²SCAN relaxed the cells to zero pressure, though a cube keeps a shear stress of about 1 GPa, and aged them: it put a vacancy (neutral, and +2) or a proton at each O, or a hydride beside each metal atom, relaxed, undid that and relaxed again, and kept any form that was over 0.04 eV lower with no O–O or metal–metal bond. A wider search can still find lower ones. A sputtered or ALD film isn't made so, and its structure may differ.", "known_errors": "An initial-state shift can have the wrong sign beside a defect: in our first 450 or so defects, r²SCAN's hole added 0.4 to 1.0 eV at a hydroxyl, and took 0.3 to 1.0 eV from a metal with trapped electrons, 0.2 ± 0.1 from a hydride's metal and 0.1 ± 0.2 from an O beside a vacancy. Beside a charged defect that was alone, with no free carriers, the shifts would be roughly 0.2 eV higher for each positive charge and lower for each negative one, which can be 100% of them, and that isn't added. The few drawn atoms leave the zero of the shifts with a hole unsure by about 0.04 eV, or 8% of a shift of 0.5 eV. In five defects' cells, a cutoff of 600 eV or four k-points moved r²SCAN's shifts by at most 0.01 eV, or 2% of their mean size. Between gases, such shifts were within about 5% of those of PySCF with all electrons, though each metal had only two or three gases. No larger cell was tried, and no second code has repeated a film.", "lab_check": "Against hydroxyls' measured O 1s shifts in eight crystalline hydroxides and oxyhydroxides, r²SCAN's were 14% (0.16 eV) off on average, mostly too small, which passes our bar of 25%. LAK's and HSE06's were 12% off. In amorphous InGaZnO₄, ZnGa₂O₄ and ZnAl₂O₄, seven separations of O 1s from a metal's line, less the same in that metal's own oxide, were 92% (0.23 eV) off in r²SCAN, which misses that bar, though the sources themselves scatter by 0.1 to 0.3 eV. The shifts of metal–metal bonds in GaSe and InSe had the right sign and were 33% too small, but are too few for a test. No shift at a vacancy or a hydride was checked.", "series": "XPS shifts: oxygen vacancies in amorphous Ga–Zn oxide (Ga:Zn = 1:5)", "cell": {"name": "cell 6, site 91", "atoms_with_no_defect": "Ga12 Zn60 O78", "side_Å": 12.24, "film's_density_g/cm³": 5.27}, "charge": "+2", "metals_about_the_vacant_site_in_the_perfect_film": "GaZn2", "atoms_within_4_Å_of_the_defect_or_described_below,_by_their_numbers_in_this_cell,_xyz_in_Å": "the vacant site: 0.00 0.00 0.00; Ga 7: 1.54 -0.82 1.62; O 91: 2.37 -0.63 0.01; O 134: -2.00 -0.10 1.56; O 87: 0.36 -2.20 1.51; Zn 19: -0.26 -2.67 -0.37; Zn 41: -2.63 -0.58 -0.27; Zn 49: -0.85 1.44 2.15; O 110: 0.99 0.75 2.43; O 89: 0.29 -1.89 -1.97; Zn 44: 1.77 -0.81 -1.96; O 108: -0.17 2.94 1.14; Zn 66: -1.22 -1.65 2.51; O 127: -2.22 -2.46 -0.30; O 131: -2.75 -0.09 -2.20; O 114: 1.80 0.74 -3.08; O 78: -3.09 2.08 0.34; Zn 60: 3.66 0.79 0.40; Zn 36: 0.38 2.06 -3.15; Zn 37: -2.89 1.95 -1.64; Zn 67: 1.72 2.80 2.28", "atoms": [{"line": "O 1s of atom 89", "is": "the most changed O within 4 Å", "neighbours_(and_how_many_O_each_metal_has)": "Zn at 1.83 Å (4 O), Zn at 1.86 Å (4 O), Zn at 1.91 Å (4 O)", "from_the_defect_Å": 2.74, "in_the_perfect_film": "Zn at 1.95 Å (4 O), Zn at 1.96 Å (4 O), Zn at 2.01 Å (4 O), Zn at 2.07 Å (4 O)", "moved_from_there_Å": 1.13, "initial-state_shift_in_r²SCAN_eV": -0.78, "of_which_the_change_from_the_perfect_film_eV": -0.76, "shift_with_the_hole_eV": {"r²SCAN": -0.65, "LAK": -0.66, "HSE06": -0.71}}, {"line": "Zn 2p of atom 60", "is": "the most changed metal within 4 Å", "neighbours": "O at 1.90, 1.96, 1.96 and 2.01 Å; nearest metal Zn at 2.59 Å", "from_the_defect_Å": 3.76, "in_the_perfect_film": "O at 1.89, 1.92, 1.96 and 1.99 Å; nearest metal Zn at 2.66 Å", "moved_from_there_Å": 0.32, "initial-state_shift_in_r²SCAN_eV": 0.42, "of_which_the_change_from_the_perfect_film_eV": 0.64, "shift_with_the_hole_eV": {"r²SCAN": 0.31, "LAK": 0.3, "HSE06": 0.31}}], "other_atoms_within_4_Å": {"columns": "the atom (and its neighbours), its distance from the defect in Å, its initial-state shift in r²SCAN, and the change in that from the perfect film, in eV", "rows": ["Ga 7 (4 O, was 5 O) 2.38 0.46 0.38", "O 91 (GaZn3) 2.45 0.82 0.70", "O 134 (Zn4, was Zn5) 2.54 0.42 0.24", "O 87 (GaZn3) 2.69 0.49 0.33", "Zn 19 (4 O) 2.71 -0.45 -0.36", "Zn 41 (4 O) 2.71 0.34 0.22", "Zn 49 (4 O) 2.73 -0.12 0.19", "O 110 (GaZn3) 2.73 0.11 0.28", "Zn 44 (4 O) 2.77 -0.36 -0.40", "O 108 (Zn4, was Zn5) 3.16 -0.39 0.10", "Zn 66 (4 O) 3.24 -0.10 0.03", "O 127 (Zn4) 3.32 -0.23 -0.16", "O 131 (GaZn3) 3.53 0.45 -0.12", "O 114 (Zn4) 3.64 -0.13 -0.29", "O 78 (Zn4) 3.74 -0.17 0.12", "Zn 36 (4 O) 3.78 -0.20 -0.23", "Zn 37 (4 O) 3.85 0.20 0.12", "Zn 67 (5 O) 4.00 0.14 0.09"]}, "initial-state_shifts_in_r²SCAN_of_the_cell's_77_O": {"mean_change_from_the_perfect_film_of_the_10_within_4_Å_eV": 0.04, "greatest_eV": {"here": 0.98, "at_the_same_sites_in_the_perfect_film": 0.97}, "number_over_+0.8_eV": {"here": 3, "at_the_same_sites_in_the_perfect_film": 1}}, "rough_addition_to_the_shifts_beside_the_defect_if_it_were_alone,_with_no_background_or_free_carriers,_as_a_point_charge_in_the_film's_calculated_static_permittivity_eV": 0.49, "mean_seconds_for_one_hole_on_16_vCPUs,_with_the_last_two_starting_from_r²SCAN's_orbitals": {"the start in PBEsol": 181, "r²SCAN": 198, "LAK": 326, "HSE06": 2297}, "run_times": ["r²SCAN ground state, with core levels and field gradients, in VASP, 2 runs (149 to 150 atoms): 316 to 452 s each on 16 vCPUs (AMD EPYC, Intel Xeon).", "single points with a core hole in r²SCAN, then LAK, then HSE06, in VASP, 2 runs (149 atoms): 2,601 to 3,423 s each on 16 vCPUs (AMD EPYC).", "LAK ground state, with core levels and field gradients, in VASP (149 atoms): 481 s on 16 vCPUs (AMD EPYC).", "HSE06 ground state, with core levels and field gradients, in VASP (149 atoms): 3,075 s on 16 vCPUs (AMD EPYC)."]}